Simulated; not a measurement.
{"formula": "Na6MgBr8", "space_group": "Fm-3m", "property": "band gap under pressure", "method": {"name": "r²SCAN+rVV10, from cells of slightly less and more volume with the shape and atoms relaxed, at 0 K", "program": "dft", "known_error": "In our tests of r²SCAN on nine mostly stiff crystals without moments, the gap's dE/d ln V was on average 1.0 eV from the measured one and its dE/dP 7 meV per GPa, though a soft crystal's error per GPa can be many times that."}, "notes": ["The remaining notes are on the crystal's structure and ground state.", "The gap of a halide in r²SCAN+rVV10 is typically 25 to 35% too narrow, by our tests."], "structure": {"cell": {"a": 11.712}, "sites": [["Na", "24d", 0, 0.25, 0.25], ["Mg", "4a", 0, 0, 0], ["Br", "8c", 0.25, 0.25, 0.25], ["Br", "24e", 0.2311, 0, 0]], "relaxed_in": "r²SCAN+rVV10", "starting_structure": "a calculated one, made by putting other elements into a structure from the Materials Project or the Crystallography Open Database and relaxing it with the learned potential PET-OMat"}, "values": {"gap_slope_with_pressure_meV_per_GPa": 120, "gap_slope_with_log_volume_eV": -2.53, "least_direct_gap_slope_with_log_volume_eV": -2.53, "hydrostatic_bulk_modulus_GPa": 21.2}, "ground_state": {"method": "r²SCAN+rVV10", "program": "dft", "energy_above_hull_meV_per_atom": 4, "band_gap_eV": 5.03, "magnetic_order": "none"}, "notes_on_the_results": {"notes": ["With 2% less and more volume (steps of 0.02 in ln V), and the shape and atoms relaxed, the pressure changes by +0.44 and −0.40 GPa, which is a bulk modulus of 21.2 GPa.", "The r²SCAN+rVV10 gap changes by +50 meV when squeezed and by −51 meV when stretched, so dE/d ln V is −2.53 eV and dE/dP is 119.7 meV per GPa.", "The gap stays direct, so the least direct gap has nearly the same slope."]}, "run_times": {"this_property": ["r²SCAN+rVV10 relaxation in a fixed cell, 3 runs (15 atoms, 5×5×5 k-mesh): from 8 s (2 steps) to 11 s (3 steps) on 16 vCPUs (Intel Xeon), summing to 27 s.", "r²SCAN+rVV10 single point with band energies, 3 runs (15 atoms, 3×3×3 k-mesh, bands at 8 k-points): 6 to 7 s each on 4 vCPUs (Intel Xeon), summing to 19 s.", "Together these used 8.5 vCPU-minutes."]}}